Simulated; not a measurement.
{"formula": "Ca2CoZnC", "space_group": "P4/mmm", "property": "plasma frequency and Fermi velocity", "method": {"name": "r²SCAN", "program": "The DFT code and BoltzTraP2 26.3.1", "known_error": "In our tests on 28 metals, its plasma frequencies missed the measured ones by 13% in the median and were mostly too high, most of all in the magnets Fe and FeSn, at 1.7 and 2.6 times the measured."}, "notes": ["BoltzTraP2 interpolated the bands from 200 irreducible k-points. The sums over the Fermi surface are at 300 K, without spin–orbit coupling. The plasma frequency is Drude's, unscreened. All electrons are taken to have one mean free path λ, which isn't calculated. Correlations that make electrons heavier are left out.", "These are the figures of the magnetic order that is given, and can change much with that order.", "The remaining notes are on the crystal's structure and ground state.", "r²SCAN puts the magnetic metals Cr, Fe and Co too low in energy beside many of their compounds, so one that has been made can seem unstable, most of all where that element is among its competing phases.", "r²SCAN can give a metal moments that are too large, or that the real one lacks, and can choose the wrong order."], "structure": {"cell": {"a": 5.1, "c": 3.618}, "sites": [["Ca", "2e", 0, 0.5, 0.5], ["Co", "1a", 0, 0, 0], ["Zn", "1c", 0.5, 0.5, 0], ["C", "1b", 0, 0, 0.5]], "relaxed_in": "r²SCAN", "starting_structure": "a calculated one from the Alexandria database"}, "values": {"plasma_frequency_eV": 3.15, "rms_fermi_velocity_1e5_m_per_s": 4.0, "resistivity_times_mean_free_path_1e-16_ohm_m2": 21.1, "lowest_plasma_frequency_eV": 2.51, "highest_plasma_frequency_eV": 4.15, "resistivity_times_mean_free_path_along_best_axis_1e-16_ohm_m2": 12.9, "resistivity_times_mean_free_path_along_worst_axis_1e-16_ohm_m2": 30.8}, "ground_state": {"method": "r²SCAN", "program": "dft", "energy_above_hull_meV_per_atom": 122, "magnetic_order": "antiferromagnetic"}, "notes_on_the_results": {"notes": ["The plasma frequency is 2.51 eV in the ab plane and 4.15 along c, with a root mean square of 3.15. On their own k-mesh, these sums have 0.45 states per eV and atom at the Fermi level.", "The resistivity times λ is 30.8 × 10⁻¹⁶ Ω m² in the ab plane and 12.9 along c, with a harmonic mean of 21.1."]}, "run_times": {"this_property": ["r²SCAN single point with band energies, 3 runs (10 atoms, 480 k-points, spin-polarised): from 16 s (bands at 80 k-points) to 48 s (bands at 320 k-points) on 16 vCPUs (Intel Xeon), summing to 1.7 min.", "BoltzTraP2, band interpolation and Boltzmann transport, 2 runs (10 atoms, 8 bands): 3 s (80 irreducible k-points) and 3 s (200 irreducible k-points) on 4 vCPUs (AMD EPYC).", "Together these used 28 vCPU-minutes."]}}